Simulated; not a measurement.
{"formula": "Na2TlScBr6", "space_group": "R3", "property": "band gap", "method": {"name": "HSE06, without phonons or spin–orbit coupling, but for the values that name the coupling", "program": "dft", "known_error": "In our tests on 150 semiconductors to which it gave 1 to 4 eV, HSE06 missed the measured gap by 0.3 eV on average, and was up to about 1 eV too narrow in ionic ones."}, "notes": ["HSE06's band edges were sought on its k-mesh, at points where the ground state's bands lie at or near their edges, and where its own levels pointed to a narrower gap. So a place that symmetry doesn't fix is usually taken from those bands, and is only rough.", "The change that spin–orbit coupling makes to the gap is from HSE06 made self-consistent with it.", "In our tests on five halides of Tl or Pb, HSE06's gap with the coupling was 0.4 to 1.0 eV narrower than the measured one.", "Coordinates of k are in the reciprocal axes of the conventional cell."], "structure": {"cell": {"a": 7.299, "c": 20.051}, "sites": [["Na", "3a", 0, 0, 0], ["Na", "3a", 0, 0, 0.4801], ["Tl", "3a", 0, 0, 0.1896], ["Sc", "3a", 0, 0, 0.6703], ["Br", "9b", -0.0001, 0.3041, 0.7428], ["Br", "9b", 0.0465, 0.7386, 0.5878]], "relaxed_in": "r²SCAN+rVV10", "starting_structure": "a calculated one from the Alexandria database"}, "values": {"band_gap_eV": 3.99, "gap_type": "indirect", "valence_top_at": "zone-boundary point k = (0, 0, 1.5)", "conduction_bottom_at": "zone-boundary point k = (0.5, 0, 0.5)", "least_direct_gap_eV": 4.08, "least_direct_gap_at": "near k = (0.3, −0.07, 0.17)", "band_gap_with_spin_orbit_eV": 3.88, "least_direct_gap_with_spin_orbit_eV": 3.96}, "ground_state": {"method": "r²SCAN+rVV10", "program": "dft", "energy_above_hull_meV_per_atom": 39, "band_gap_eV": 3.14, "band_gap_with_spin_orbit_eV": 3.06, "magnetic_order": "none"}, "run_times": {"this_property": ["HSE06 single point with band energies, 2 runs (10 atoms, 16 k-points, bands at 4 k-points): 32 to 38 s each on 16 vCPUs (Intel Xeon).", "HSE06+SOC single point with band energies (10 atoms, 16 k-points, bands at 4 k-points): 4.8 min on 16 vCPUs (Intel Xeon).", "Together these used 95 vCPU-minutes."]}}